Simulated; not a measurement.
{"formula": "Sc2Pd3Cu3", "space_group": "Pmmm", "property": "plasma frequency and Fermi velocity", "method": {"name": "r²SCAN", "program": "The DFT code and BoltzTraP2 26.3.1", "known_error": "In our tests on 28 metals, its plasma frequencies missed the measured ones by 13% in the median and were mostly too high, most of all in the magnets Fe and FeSn, at 1.7 and 2.6 times the measured."}, "notes": ["BoltzTraP2 interpolated the bands from 720 irreducible k-points. The sums over the Fermi surface are at 300 K, without spin–orbit coupling. The plasma frequency is Drude's, unscreened. All electrons are taken to have one mean free path λ, which isn't calculated. Correlations that make electrons heavier are left out."], "structure": {"cell": {"a": 3.954, "b": 3.991, "c": 7.519}, "sites": [["Sc", "2q", 0, 0, 0.2475], ["Pd", "1b", 0.5, 0, 0], ["Pd", "1e", 0, 0.5, 0], ["Pd", "1g", 0, 0.5, 0.5], ["Cu", "1d", 0.5, 0, 0.5], ["Cu", "2t", 0.5, 0.5, 0.2558]], "relaxed_in": "r²SCAN", "starting_structure": "a calculated one from the Alexandria database"}, "values": {"plasma_frequency_eV": 3.81, "rms_fermi_velocity_1e5_m_per_s": 3.85, "resistivity_times_mean_free_path_1e-16_ohm_m2": 15.4, "lowest_plasma_frequency_eV": 3.1, "highest_plasma_frequency_eV": 4.26, "resistivity_times_mean_free_path_along_best_axis_1e-16_ohm_m2": 12.3, "resistivity_times_mean_free_path_along_worst_axis_1e-16_ohm_m2": 23.0}, "ground_state": {"method": "r²SCAN", "program": "dft", "energy_above_hull_meV_per_atom": 90, "magnetic_order": "none"}, "notes_on_the_results": {"notes": ["The plasma frequency is 4.26 eV along b, 3.97 along c and 3.10 along a, with a root mean square of 3.81. On their own k-mesh, these sums have 0.55 states per eV and atom at the Fermi level.", "The resistivity times λ is 12.3 × 10⁻¹⁶ Ω m² along b, 14.5 along c and 23.0 along a, with a harmonic mean of 15.4."]}, "run_times": {"this_property": ["r²SCAN single point with band energies (8 atoms, 392 k-points, bands at 120 k-points): 20 s on 4 vCPUs (AMD EPYC).", "r²SCAN single point with band energies, 4 runs (8 atoms, 392 k-points): from 7 s (bands at 304 k-points) to 15 s (bands at 720 k-points) on 16 vCPUs (AMD EPYC), summing to 47 s.", "BoltzTraP2, band interpolation and Boltzmann transport, 3 runs (8 atoms, 5 bands): from 6 s (120 irreducible k-points) to 10 s (720 irreducible k-points) on 4 vCPUs (AMD EPYC), summing to 26 s.", "Together these used 16 vCPU-minutes."]}}